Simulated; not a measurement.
{"formula": "Zn3Se2S", "space_group": "Cc", "property": "point defect", "of": {"defect": "Se on S's site"}, "method": {"name": "DD-RSH-CAM supercell at one k-point, with the atoms held where r²SCAN left them after a search in PBEsol, and corrected for its size", "program": "VASP 6.6.1, with our DFT code for the band gap and the permittivities, and pydefect 0.10.1 for the correction"}, "notes": ["An electron that might trap itself beside it wasn't sought. Only the nearest neighbours are listed, so longer bonds may be left out.", "The remaining notes are on the crystal's structure and ground state.", "The gap in r²SCAN is typically 20 to 30% too narrow, by our tests."], "structure": {"cell": {"a": 6.825, "b": 11.823, "c": 6.822, "beta": 109.44}, "sites": [["Zn", "4a", 0, 0.0775, 0], ["Zn", "4a", 0.0034, 0.2432, 0.513], ["Zn", "4a", 0.0186, 0.4165, 0.0135], ["Se", "4a", 0.3817, 0.084, 0.1335], ["Se", "4a", 0.3826, 0.2521, 0.6334], ["S", "4a", 0.3823, 0.4187, 0.1342]], "relaxed_in": "r²SCAN", "starting_structure": "a calculated one from the Alexandria database"}, "values": {"host_band_gap_eV": 3.31, "stable_charges": [0], "transition_levels": []}, "ground_state": {"method": "r²SCAN", "program": "our DFT code", "energy_above_hull_meV_per_atom": 5, "magnetic_order": "none"}, "notes_on_the_results": {"notes": ["Charges from +2 to −2 were calculated, in a supercell of 48 atoms whose images lie 10.4 Å apart. There, at one mean-value k-point, away from Γ, VASP relaxed 15 defect structures with PBEsol, and then, with r²SCAN, the best at each charge that the defect held. A relaxation stops, often at its first step in the second functional, once it is predicted to gain under 4 meV more in the first or 8 meV in the second, and that gain is counted. One that runs out of steps may have up to 50 meV left. The size correction (after Kumagai and Oba) uses a static permittivity of 9.2.", "VASP then ran DD-RSH-CAM on one of the defect's structures and on the perfect cell, with the atoms held. Those are the states that were stable in r²SCAN or might become so, and the hybrid hasn't tested any other charge. The valence-band top is the perfect cell's highest level, moved by r²SCAN's step from its k-point to the true top, and the gap of 3.3 eV is DD-RSH-CAM's by our DFT code. DD-RSH-CAM's share of exact exchange falls from 100% at short range to 16% at long range, which is the inverse of the crystal's electronic permittivity, and is half way between at 0.4 Å.", "The defect is neutral at every Fermi level, with no level found in the gap. No positive state was found to be stable in the gap. No negative state was found to be stable in the gap.", "Counting from the valence-band top, the study from r²SCAN's energies, in HSE06's gap of 2.7 eV, has no level in the gap.", "At a charge of 0, it has 4 Zn at 2.44 Å, where S had 4 Zn at 2.35 Å."], "on_the_method": {"known_error": "This sort of defect wasn't checked systematically, but donors' levels deeper than 0.1 eV were 0.4 eV from measured ones on average, and anion vacancies' 0.2 eV."}}, "run_times": {"this_property": ["Our DFT code, r²SCAN DFPT permittivity and Born charges with their ground state (12 atoms, 4×4×4 k-mesh, 6×6×6 k-mesh for the density and further k-points of its own for the field's response): 1.8 min on 16 vCPUs (AMD EPYC).", "Our DFT code, RPA@r²SCAN dielectric matrix at one q-point with its ground state (12 atoms, 3 k-points, 1,083 empty bands, 150 eV screening cutoff): 39 s on 16 vCPUs (AMD EPYC).", "Our DFT code, DD-RSH-CAM single point (12 atoms, 36 k-points): 78 s on 16 vCPUs (AMD EPYC).", "Our DFT code, DD-RSH-CAM's screened stand-in single point with band energies (12 atoms, 36 k-points, bands at 1 k-point): 69 s on 16 vCPUs (AMD EPYC).", "Our DFT code, r²SCAN single point (12 atoms, 36 k-points): 8 s on 4 vCPUs (AMD EPYC 9R45).", "Our DFT code, HSE06 single point with band energies (12 atoms, 36 k-points, bands at 1 k-point): 87 s on 16 vCPUs (AMD EPYC).", "Our DFT code, r²SCAN single point with band energies (12 atoms, 80 k-points, bands at 4 k-points): 19 s on 4 vCPUs (Intel Xeon).", "Our DFT code, r²SCAN DFPT Γ-point phonons, permittivity and Born charges with their ground state (12 atoms, 4×4×4 k-mesh, 6×6×6 k-mesh for the density and further k-points of its own for the field's response): 2.6 min on 16 vCPUs (AMD EPYC).", "pydefect, finite-size charge corrections, 12 runs: 2 s each on 4 vCPUs (AMD EPYC), summing to 24 s.", "Its runs, timed or not, include those on the perfect crystal, and the semilocal search for the defect's structures."]}}